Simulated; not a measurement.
{"series": "A vacancy of N, in a stack of amorphous Al₂O₃ between TaN(001) electrodes with 4.8 more O per nm², by its depth", "what_changes": "its depth", "about": "These values are gathered from the members' own records, and the series may have further members that aren't given here. A pair of members is compared in the methods that have both. The methods disagree on it if two put it in opposite orders, each by more than any stated margin, and it's otherwise too close to tell if one is within that margin. Signs are counted likewise. A percentage is null where the mean size is within the margin. Agreement between methods doesn't show that they're right.", "quantities": [{"quantity": "the formation energy at the electrode's Fermi level, with atoms from their elements, in eV", "methods_and_checks": ["Plane-wave PAW DFT, with waves that fade out about a cutoff of 510 eV and end at 561, a shifted 2×2×1 k-mesh and 0.2 eV of Gaussian smearing, extrapolated to none. The meta-GGA r²SCAN relaxed all the atoms, and so did the screened hybrid HSE06 for a defect that was put over 3.5 Å into the oxide. The other values, with the meta-GGA LAK's and the GGA PBEsol's, are single points on r²SCAN's structures. Each functional's last run had a search for lower electronic states, and a free spin unless a note says otherwise. A hybrid gives the oxide the widest gap of these, and is the least suited to the metal. Against 10 measured barriers for electrons, in stacks with stoichiometric interfaces, HSE06 was 1.34 eV off on average (42% of their size), mostly too low. That failed our check, as it did no better between like cases than predicting no change. Against 8 measured barriers for electrons, in stacks with oxidised interfaces, HSE06 was 0.80 eV off on average (25% of their size), mostly too low. That failed our check, as it did no better between like cases than predicting no change. A defect's shift of the barrier had the measured sign in 9 of 9 cases in HSE06, as a median over sites, though 7 of those medians were under 0.1 eV. No formation energy or size of a shift was checked. The members also differ in their sites' own bonding. The cell is neutral, so any charge on the defect comes from the electrodes, whose Fermi level sets it. Every value is for this cell's 8.0 × 10¹³ defects per cm², with no correction to a lone defect. Inside the oxide that density favours smaller charges, lowers a positive defect's levels and raises a negative one's. No value has vibrations or temperature. In r²SCAN this glass's bands lie about 0.4 eV higher in its middle than near its faces, which a charged defect feels, and which the given edges average out. "], "members": [{"member": "4.4 Å inside the electrode from interface 1, where N54 had six Ta", "HSE06": -0.08, "LAK": -0.44, "r²SCAN": 0.08, "PBEsol": 0.27}, {"member": "in the electrode's outer plane at interface 1, where N111 had five Ta", "HSE06": 2.13, "LAK": 1.99, "r²SCAN": 2.23, "PBEsol": 2.04}], "agreement": {"margin": 0.05, "all methods": {"on_each_member's_sign": {"agree": 1, "disagree": 1}, "on_each_pair's_order": {"agree": 1, "disagree": 0}}, "LAK against HSE06": {"on_each_member's_sign": {"agree": 2, "disagree": 0}, "on_each_pair's_order": {"agree": 1, "disagree": 0}, "mean_difference": -0.25, "mean_absolute_difference_as_percent_of_the_mean_size": 22.6, "mean_absolute_difference_in_changes_between_members_as_percent_of_their_mean_size": 10.0}, "r²SCAN against HSE06": {"on_each_member's_sign": {"agree": 1, "disagree": 1}, "on_each_pair's_order": {"agree": 1, "disagree": 0}, "mean_difference": 0.13, "mean_absolute_difference_as_percent_of_the_mean_size": 11.8, "mean_absolute_difference_in_changes_between_members_as_percent_of_their_mean_size": 2.7}, "PBEsol against HSE06": {"on_each_member's_sign": {"agree": 1, "disagree": 1}, "on_each_pair's_order": {"agree": 1, "disagree": 0}, "mean_difference": 0.13, "mean_absolute_difference_as_percent_of_the_mean_size": 19.9, "mean_absolute_difference_in_changes_between_members_as_percent_of_their_mean_size": 19.9}}}, {"quantity": "the shift of the electron barrier at the nearer interface, in eV", "methods_and_checks": ["Plane-wave PAW DFT, with waves that fade out about a cutoff of 510 eV and end at 561, a shifted 2×2×1 k-mesh and 0.2 eV of Gaussian smearing, extrapolated to none. The meta-GGA r²SCAN relaxed all the atoms, and so did the screened hybrid HSE06 for a defect that was put over 3.5 Å into the oxide. The other values, with the meta-GGA LAK's and the GGA PBEsol's, are single points on r²SCAN's structures. Each functional's last run had a search for lower electronic states, and a free spin unless a note says otherwise. A hybrid gives the oxide the widest gap of these, and is the least suited to the metal. Against 10 measured barriers for electrons, in stacks with stoichiometric interfaces, HSE06 was 1.34 eV off on average (42% of their size), mostly too low. That failed our check, as it did no better between like cases than predicting no change. Against 8 measured barriers for electrons, in stacks with oxidised interfaces, HSE06 was 0.80 eV off on average (25% of their size), mostly too low. That failed our check, as it did no better between like cases than predicting no change. A defect's shift of the barrier had the measured sign in 9 of 9 cases in HSE06, as a median over sites, though 7 of those medians were under 0.1 eV. No formation energy or size of a shift was checked. The members also differ in their sites' own bonding. The cell is neutral, so any charge on the defect comes from the electrodes, whose Fermi level sets it. Every value is for this cell's 8.0 × 10¹³ defects per cm², with no correction to a lone defect. Inside the oxide that density favours smaller charges, lowers a positive defect's levels and raises a negative one's. No value has vibrations or temperature. In r²SCAN this glass's bands lie about 0.4 eV higher in its middle than near its faces, which a charged defect feels, and which the given edges average out. "], "members": [{"member": "4.4 Å inside the electrode from interface 1, where N54 had six Ta", "HSE06": 0.12, "LAK": 0.12, "r²SCAN": 0.13, "PBEsol": 0.12}, {"member": "in the electrode's outer plane at interface 1, where N111 had five Ta"}]}]}